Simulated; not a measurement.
{"formula": "K2Hg(CN)4", "space_group": "Fd-3m", "property": "relaxed structure and ground state", "method": {"name": "rVV10", "program": "VASP 6.6.1", "in_general": "The crystal is relaxed with density functional theory in VASP, a plane-wave PAW code, using rVV10, a nonlocal van der Waals functional, with spin. DFT starts from a learned potential's guess (PET-MAD or PET-OMat) where that lies near the starting structure, and from the starting structure too where the guess goes far. A few collinear magnetic orders are tried wherever a moment survives, and the relaxation keeps the starting symmetry unless such an order lowers it. All this is at 0 K, for perfectly ordered crystals, without zero-point energy, spin–orbit coupling or a Hubbard U. VASP gives the energies, forces and stresses, and our own optimiser moves the atoms and the cell, with the stress corrected for the finite cutoff."}, "values": {"volume_Å3_per_atom": 23.68, "density_g_per_cm3": 2.44, "formation_energy_eV_per_atom": 0.006, "band_gap_eV": 5.72, "least_direct_gap_eV": 5.8, "magnetic_order": "none"}, "structure": {"origin_choice": 2, "cell": {"a": 12.773}, "sites": [["K", "16c", 0, 0, 0], ["Hg", "8b", 0.375, 0.375, 0.375], ["C", "32e", 0.275, 0.275, 0.275], ["N", "32e", 0.2222, 0.2222, 0.2222]], "relaxed_in": "rVV10", "starting_structure": "a calculated one from the Materials Project", "before_relaxation": {"space_group": "Fd-3m", "origin_choice": 2, "cell": {"a": 13.026}, "sites": [["K", "16c", 0, 0, 0], ["Hg", "8b", 0.375, 0.375, 0.375], ["C", "32e", 0.2771, 0.2771, 0.2771], ["N", "32e", 0.2251, 0.2251, 0.2251]]}}, "notes_on_the_results": {"notes": ["Relaxed K₂Hg(CN)₄: space group Fd-3m, 22 atoms in the primitive cell, 23.68 Å³ per atom, 2.44 g/cm³", "Neighbours: K has 6 N at 2.88 Å. Hg has 4 C at 2.21 Å [HgC₄ tetrahedron]. C has 1 N at 1.17 Å and 1 Hg at 2.21 Å (N–C–Hg 180°). N has 1 C at 1.17 Å and 3 K at 2.88 Å.", "Formation energy: 0.006 eV per atom, from bcc K (space group Im-3m), bcc Hg (space group Im-3m; rVV10 puts this form 18 meV per atom lower than α-Hg), graphite (space group P6_3/mmc) and N₂ molecules.", "Magnetism: no moments survive from a start with parallel spins.", "Band gap (rVV10): 5.72 eV, indirect, from X to Γ. The least direct gap is 5.80 eV, at X."]}, "run_times": {"this_calculation": ["The learned potential PET-MAD, first guess at the structure, which DFT may not use (22 atoms): 12 s on 4 vCPUs (Intel Xeon).", "VASP, rVV10 single point, 2 runs (22 atoms): 76 s (2×2×2 k-mesh, spin-polarised, light settings) and 1.8 min (4×4×4 k-mesh) on 32 vCPUs (AMD EPYC).", "The learned potential PET-OMat, finite-difference Hessian to precondition DFT's relaxation (22 atoms): 9 s on 4 vCPUs (Intel Xeon).", "VASP, rVV10 relaxation (22 atoms, 2×2×2 k-mesh, 4 steps): 3.3 min on 32 vCPUs (Intel Xeon).", "VASP, rVV10 single point with band energies (22 atoms, 16 k-points, bands at 57 k-points): 4.9 min on 32 vCPUs (AMD EPYC).", "Together these used 6.0 vCPU-hours."]}}